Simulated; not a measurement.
{"formula": "CeAuSn", "space_group": "P6_3mc", "property": "Mössbauer parameters", "of": {"nucleus": "197Au"}, "method": {"name": "r²SCAN", "program": "dft", "known_error": "Those of linear gold(I) were 11 to 38% too small, and those of square-planar gold(III) up to 1.9 mm/s off, most of all where the measured one is near zero. These runs use the DFT code's usual PAW data, as the ground state did."}, "notes": ["The hyperfine field rests on the calculated magnetic order, leaves out its orbital and dipolar parts, which can be as large, and isn't given as a value. It has hardly been tested at this nucleus, and may be several times off.", "Spin–orbit coupling is left out, which can move the gradients at and beside Ce, Au and Sn. In our tests it moved some heavy elements' by next to nothing, and Bi's in Bi₂Se₃ by over half.", "The gradients are those of the magnetic state, whose order, uneven filling of the orbitals or slight distortion can give a site a gradient or an asymmetry that the structure's symmetry forbids.", "The line was fitted to shifts from −1.47 to +2.45 mm/s, so one outside that range may be further off.", "The remaining notes are on the crystal's structure and ground state.", "r²SCAN leaves the 4f electron of trivalent Ce at the Fermi level, which can make an insulator a metal. A partly filled 4f shell has several states in r²SCAN, and a calculation can end in one that is up to 0.1 eV per atom above the lowest.", "The ground state's two gaps alone don't show whether spin–orbit coupling has inverted the bands.", "In our tests on intermetallic compounds and pnictides of trivalent Ce, HSE06 closed so narrow a gap in about half, and widened it in most others. So the gap in r²SCAN can be too wide as well as too narrow, and the crystal may be a metal.", "r²SCAN can choose the wrong magnetic order, or give one to a crystal that really has none."], "caution": "The crystal's structure or ground state is in some doubt; see the notes after the results.", "values": {"sites": {"Au": {"isomer_shift_mm_per_s": null, "quadrupole_splitting_mm_per_s": 1.04, "Vzz_1e21_V_per_m2": 9.78, "asymmetry": 0.0, "Vzz_axis": "along c", "contact_hyperfine_field_T": null}}}, "structure": {"cell": {"a": 4.76, "c": 7.773}, "sites": [["Ce", "2a", 0, 0, 0], ["Au", "2b", "1/3", "2/3", 0.1907], ["Sn", "2b", "1/3", "2/3", 0.7768]], "relaxed_in": "r²SCAN", "starting_structure": "a measured one from the Crystallography Open Database"}, "ground_state": {"method": "r²SCAN", "program": "dft", "energy_above_hull_meV_per_atom": 0, "magnetic_order": "antiferromagnetic", "kind_of_order_is_decided_in_this_method": false}, "notes_on_the_results": {"notes": ["The parameters are for atoms at rest. Velocities are for the γ ray of 77.3 keV. The splitting has the sign of eQVzz, for the ground level's tabulated quadrupole moment Q of +547 mb (Stone, IAEA, INDC(NDS)-0833, 2021).", "At Au the isomer shift comes out as +3.33 mm/s.", "At Au the calculation gives a contact hyperfine field of size 4.1 T.", "By Löwdin's projections in the DFT code, Au's d orbitals hold 9.58 electrons, and dxy + dx²−y² − (dxz + dyz)/2 − dz² is −0.07, with z along the axis of Vzz. These counts move charge from anions to cations, so they compare only between sites with like neighbours, and to about 0.03 electron. A positive imbalance makes Vzz more positive, but uneven p orbitals, which aren't counted, often outweigh it.", "The isomer shift is against a source in Pt, from the density at the nucleus by a straight line that is fitted to the measured shifts of 12 sites. It misses those by nearly a fifth of their range, so the shift isn't given as a value.", "The remaining notes are on the crystal's structure and ground state.", "The magnetic order is undecided, since the states that were compared may fill their orbitals differently."]}, "run_times": {"this_property": ["r²SCAN single point with electric field gradients (12 atoms, 128 k-points, spin-polarised): 2.5 min on 4 vCPUs (Intel Xeon).", "r²SCAN single point (12 atoms, 128 k-points, spin-polarised): 9.2 min on 4 vCPUs (AMD EPYC).", "Together these used 47 vCPU-minutes."]}}